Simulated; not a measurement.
{"subject": "4H-SiC with O on 2.78% of the C sites (1.3×10²¹ cm⁻³)", "series": ["Dopants on 2.78% of the C sites of 4H-SiC (1.3×10²¹ cm⁻³)", "O on C in 4H-SiC"], "host": {"name": "4H-SiC", "space_group": "P6_3mc", "conventional_vectors_ang": {"a": [1.539, -2.665, 0.0], "b": [-3.078, 0.0, 0.0], "c": [0.0, 0.0, -10.077]}, "about": "Its lattice was relaxed beforehand in our DFT code, with r²SCAN.", "conduction_edge_at": "M", "valence_edge_at": "Γ"}, "cell": {"about": "One neutral dopant in a periodic cell with the undoped lattice, so the dopants form an ordered array, all of them substitutional, with no pairs, clusters or compensating defects. It doesn't show whether so much can be dissolved, or how much of it would be active in a real sample. In particular, one neutral dopant can't form a negative DX centre by taking another's electron.", "formula": "Si36C35O", "nearest_dopants_apart_ang": 9.2, "vectors_ang": [[9.233, 0.0, 0.0], [-4.617, 7.996, 0.0], [0.0, 0.0, 10.077]]}, "structure": {"method": "r²SCAN in VASP 6.6.1 (our patched build), on a k-mesh of 3×3×3, through Γ, with our own optimiser. PBEsol first relaxed 12 starts with no symmetry in a cell of 72 atoms: the dopant on each of the 2 distinct sites, and on the best one or two, with its neighbours moved out or in, with a bond broken in either of two ways, and shaken. r²SCAN then relaxed the lowest few there, each with the symmetry that it nearly had, and the best once more with no symmetry and a bond stretched. A form with less symmetry is taken only if it's lower by about 0.03 eV. In r²SCAN, a dopant whose valence differs from the replaced atom's began with a moment, and unless one is given lost it, or was lower without it. A hybrid's own relaxation, which wasn't run, might trap a carrier that this leaves free. This form came from a start that we added for this case, in this cell. ", "known_error": "The search can miss a lower form for a dopant with two or more spare electrons. ", "site": "C 2a, beside 4 Si (quasi-cubic)", "point_group": "m", "keeps_the_site's_symmetry": false, "dopant's_move_ang": 0.7, "bonds_ang": ["Si 1.676", "Si 1.680", "Si 2.389", "Si 2.389"], "the_replaced_atom's_bonds_ang": ["Si 1.886", "Si 1.886", "Si 1.886", "Si 1.889"], "atoms_near_the_dopant_ang": ["O 0.000 0.000 0.000", "Si 0.361 0.209 -1.623", "Si -1.184 -0.684 0.976", "Si 2.046 -0.435 1.154", "Si 0.646 1.989 1.154", "C 0.456 -1.554 -2.149", "C -1.118 1.172 -2.149", "C -2.651 0.272 0.410", "C -1.090 -2.432 0.410", "Si -2.636 0.273 -1.482", "Si -1.082 -2.420 -1.482", "C 1.952 1.127 -2.046", "C -0.990 2.874 0.440", "C 1.994 -2.294 0.440", "C -1.029 -0.594 2.872", "Si -1.053 2.923 -1.452", "Si 2.005 -2.374 -1.452", "Si -2.569 2.047 1.052", "Si 0.488 -3.248 1.052", "Si 0.500 0.288 3.571", "C 3.593 0.308 0.422", "C 2.063 2.958 0.422", "C -2.612 -1.508 -2.100", "C 2.052 -0.611 3.018", "C 0.497 2.082 3.018", "Si 3.536 0.271 -1.455", "Si 2.003 2.927 -1.455"], "other_forms": [{"energy_over_it_eV": 0.06, "site": "C 2a, beside 4 Si (quasi-cubic)", "point_group": "m", "keeps_the_site's_symmetry": false, "dopant's_move_ang": 0.71, "bonds_ang": ["Si 1.681", "Si 1.681", "Si 2.343", "Si 2.430"]}, {"energy_over_it_eV": 0.13, "site": "C 2a, beside 4 Si (quasi-cubic)", "point_group": "m", "keeps_the_site's_symmetry": false, "dopant's_move_ang": 0.53, "bonds_ang": ["Si 1.787", "Si 1.840", "Si 1.840", "Si 2.593"]}, {"energy_over_it_eV": 0.28, "site": "C 2a, beside 4 Si (quasi-cubic)", "point_group": "3m", "keeps_the_site's_symmetry": true, "dopant's_move_ang": 0.07, "bonds_ang": ["Si 1.908", "Si 2.032", "Si 2.032", "Si 2.032"]}], "notes": ["Another site or form lies close, and the other methods might prefer it."]}, "lattice_strain": {"method": "r²SCAN in VASP 6.6.1 (our patched build): the doped cell's stress, less the undoped cell's and corrected for the plane waves' cutoff and the forces left on its atoms, over the host's stiffness. This is the strain that would free the cell, to first order, averaged over the dopant's orientations. It includes the free carriers' own effect. The bands below are at the undoped lattice, and the gap's further change is the undoped host's under this strain, in r²SCAN.", "known_error": "Against measured lattices, for 17 dopants in Si, Ge, diamond, GaAs, GaSb and two oxides, the median error in the strain over the dopants' density was 0.25 Å³, or 9%, with every sign right, which passed our check. In those oxides, Nb's in SrTiO₃ was 1% too large, and Sn's in In₂O₃ 37% too small. It has no layered host.", "mean_linear_strain_percent": 0.131, "by_axis_percent": {"across c": 0.059, "along c": 0.276}, "linear_strain_over_the_dopants'_density_ang3": 0.98, "gap's_further_change_eV": -0.015}, "bands": {"method": "Each method is a self-consistent run in VASP 6.6.1 (our patched build) on the structure above, with a Gaussian smearing of 0.08 eV and no spin–orbit coupling. Our own script unfolds its orbitals by projecting them on the host's Bloch states. A doped cell's band edge is where most of the weight of the host's edge state has gone, so the dopant's own states may lie in the gap beyond it. Where the dopant splits degenerate states, an edge or valley is the mean of those that fold onto one k-point of the cell. Changes are from the same cell with no dopant, and an edge's own shift is against the mean potential at the cores of the host's atoms beyond the dopant's neighbours. A share on an atom is that of the weight within all the atoms' spheres. Carriers count as free where over half of their orbital (or 35%, if that gives a whole number of them) lies on the host's few states nearest the edge, or nearly all on its nearest dozen, and the edge itself holds some. Two filled orbitals that share one such state evenly count as one. The plane waves reach 430 eV, with the PAW files C_GW, O_GW and Si_GW. Levels are from the doped cell's valence edge, and their ranges are over the k-points that were run. The dopant's own are the states with over a quarter of their weight on it, within the energies that were looked at.", "known_error": "Which of a dopant's carriers are bound, and its own levels, weren't checked against measurements, and one dopant in a cell can't be a mixture of charge states. Mo on 6.25% of In₂O₃'s In sites has no free electrons here in HSE06, though measured Mo-doped films have 2 to 5×10²⁰ cm⁻³. In our tests on F in ZnO and Al in Si, a cutoff of 620 eV with finer grids moved the meta-GGAs' change of gap, Fermi level and mass by at most 1%. For Al in 54 atoms of Si, a finer k-mesh moved HSE06's by 3%, 1% and under 1%. The array's shape matters. For 147 dopants in two shapes of cell, scaled to one concentration, r²SCAN's change of gap differed by a median of 0.012 eV (28% of it), and for one in ten by over 0.04 eV, or more than its own size. ", "HSE06, a screened hybrid": {"k_mesh": "2×2×2, shifted off Γ", "spin": "It was run without spin.", "outcome": "It gives no free carriers.", "undoped_gap_eV": 3.137, "gap_change_eV": 0.071, "conduction_edge": {"shift_eV": -0.01, "weight_kept_percent": 93, "on_the_dopant_percent": 1.1}, "valence_edge": {"shift_eV": -0.081, "weight_kept_percent": 91, "on_the_dopant_percent": 1.0}, "gap_between_the_cell's_filled_and_empty_bands_at_the_k_points_run_eV": 1.811, "conduction_band_at_the_level_that_one_electron_for_each_dopant_would_reach": {"slope_over_the_undoped_band's": 0.88, "at_each_pair_of_k_points": [0.98, 0.85, 0.84], "with_only_the_seven_nearest_put_down_to_the_array": 0.87, "with_the_array's_own_slowing": 0.74, "weight_kept_percent": 74, "on_the_dopant_percent": 1.2, "mostly_in_its_shell": "p", "on_the_replaced_atom_when_undoped_percent": 1.3}, "impurity_bands_in_the_gap": [{"range_at_its_few_k_points_eV": [1.03, 1.39], "on_the_dopant_percent": 17, "on_its_neighbours_percent": 39, "can_hold_electrons": 2}], "energies_looked_at_eV": [-1.1, 6.4], "notes": ["The cell's own gap is narrower than that between these edges, since other states lie between them.", "Its k-mesh is too coarse to give a wide band's mean level or filling, and may part one such band into several entries."]}, "r²SCAN, a meta-GGA": {"k_mesh": "6×6×6, shifted off Γ", "spin": "It was run without spin.", "outcome": "It gives no free carriers.", "undoped_gap_eV": 2.605, "gap_change_eV": 0.065, "conduction_edge": {"shift_eV": -0.012, "weight_kept_percent": 92, "on_the_dopant_percent": 1.1}, "valence_edge": {"shift_eV": -0.077, "weight_kept_percent": 91, "on_the_dopant_percent": 1.1}, "gap_between_the_cell's_filled_and_empty_bands_at_the_k_points_run_eV": 1.313, "impurity_bands_in_the_gap": [{"mean_eV": 1.19, "range_eV": [0.96, 1.35], "filled_percent": 100, "on_the_dopant_percent": 19, "on_its_neighbours_percent": 38, "can_hold_electrons": 2}], "energies_looked_at_eV": [-1.1, 5.6], "notes": ["The cell's own gap is narrower than that between these edges, since other states lie between them."]}, "TASK, a meta-GGA made for band gaps": {"k_mesh": "6×6×6, shifted off Γ", "spin": "It was run without spin.", "outcome": "It gives no free carriers.", "undoped_gap_eV": 2.955, "gap_change_eV": 0.066, "conduction_edge": {"shift_eV": -0.016, "weight_kept_percent": 93, "on_the_dopant_percent": 1.1}, "valence_edge": {"shift_eV": -0.082, "weight_kept_percent": 91, "on_the_dopant_percent": 1.0}, "gap_between_the_cell's_filled_and_empty_bands_at_the_k_points_run_eV": 1.533, "conduction_band_at_the_level_that_one_electron_for_each_dopant_would_reach": {"slope_over_the_undoped_band's": 0.87, "at_each_pair_of_k_points": [1.02, 0.83, 0.82], "with_only_the_seven_nearest_put_down_to_the_array": 0.86, "with_the_array's_own_slowing": 0.71, "weight_kept_percent": 74, "on_the_dopant_percent": 1.3, "mostly_in_its_shell": "p", "on_the_replaced_atom_when_undoped_percent": 1.4}, "impurity_bands_in_the_gap": [{"mean_eV": 1.32, "range_eV": [1.1, 1.48], "filled_percent": 100, "on_the_dopant_percent": 18, "on_its_neighbours_percent": 38, "can_hold_electrons": 2}], "energies_looked_at_eV": [-1.1, 6.2], "notes": ["The cell's own gap is narrower than that between these edges, since other states lie between them."]}, "LAK, a meta-GGA made for gaps and bonding": {"k_mesh": "6×6×6, shifted off Γ", "spin": "It was run without spin.", "outcome": "It gives no free carriers.", "undoped_gap_eV": 3.008, "gap_change_eV": 0.043, "conduction_edge": {"shift_eV": -0.034, "weight_kept_percent": 93, "on_the_dopant_percent": 1.4}, "valence_edge": {"shift_eV": -0.077, "weight_kept_percent": 91, "on_the_dopant_percent": 1.1}, "gap_between_the_cell's_filled_and_empty_bands_at_the_k_points_run_eV": 1.607, "impurity_bands_in_the_gap": [{"mean_eV": 1.28, "range_eV": [1.06, 1.43], "filled_percent": 100, "on_the_dopant_percent": 19, "on_its_neighbours_percent": 39, "can_hold_electrons": 2}], "energies_looked_at_eV": [-1.2, 6.0], "notes": ["The cell's own gap is narrower than that between these edges, since other states lie between them."]}, "agreement": "The methods agree on the number of free carriers. At the undoped lattice the gap widens in HSE06, r²SCAN, TASK and LAK."}, "run_times": ["PBEsol relaxation of a doped cell in VASP, 12 runs (72 atoms): 262 to 690 s each on 8 vCPUs (AMD EPYC, Intel Xeon).", "r²SCAN relaxation of a doped cell in VASP, 6 runs (72 atoms): 406 to 1,428 s each on 32 vCPUs (AMD EPYC).", "r²SCAN relaxation of a doped cell in VASP, 2 runs (72 atoms): 862 to 1,223 s each on 16 vCPUs (AMD EPYC).", "r²SCAN bands of the doped cell in VASP (72 atoms): 1,119 s on 32 vCPUs (Intel Xeon).", "r²SCAN stress of the doped cell in VASP (72 atoms): 1,196 s on 32 vCPUs (Intel Xeon).", "r²SCAN stress of the undoped cell in VASP (72 atoms): 927 s on 32 vCPUs (AMD EPYC).", "r²SCAN bands of the undoped cell in VASP (72 atoms): 363 s on 32 vCPUs (AMD EPYC).", "TASK bands of the doped cell in VASP (72 atoms): 1,392 s on 32 vCPUs (AMD EPYC).", "TASK bands of the undoped cell in VASP (72 atoms): 345 s on 32 vCPUs (Intel Xeon).", "LAK bands of the doped cell in VASP (72 atoms): 1,140 s on 32 vCPUs (AMD EPYC).", "LAK bands of the undoped cell in VASP (72 atoms): 442 s on 32 vCPUs (AMD EPYC).", "HSE06 bands of the doped cell in VASP (72 atoms): 1,538 s on 32 vCPUs (Intel Xeon).", "HSE06 bands of the undoped cell in VASP (72 atoms): 2,150 s on 32 vCPUs (AMD EPYC)."]}